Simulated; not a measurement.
{"material": "amorphous Sc₀.₇Zr₀.₃O₁.₆₅ on In₂AsP", "family": "amorphous insulators on silicon, germanium and other cubic channels", "design": {"channel": "In2AsP", "host": "Sc", "guest": "Zr", "share": 0.3, "nitrogen": 0}, "what": "one periodic stack of amorphous Sc₀.₇Zr₀.₃O₁.₆₅ and In₂AsP(001), with two interfaces", "formula": "In48Sc40Zr17As20O106P20", "method": "A stack is periodic, with two abrupt interfaces on In₂AsP(001), and has no native oxide, interlayer, hydrogen or fixed charge. Both of the channel's faces end in In. The insulator has just enough extra anions to take the electrons of the faces' cut bonds. The channel is an unstrained, ordered cell of eight atoms, and not a random alloy. The insulator was melted and quenched between the faces by the learned potential PET-MAD, with every mass set to 25 u, under restraints that keep the channel whole, its back bonds free of anions, the anions apart and the film unpolarised. Then r²SCAN relaxed it for up to about eight steps at one k-point, with the channel's inner planes held, and lined up the two sides by the potentials at their atoms. The insulator's edges are medians over 6 cells of the glass alone, which PET-MAD quenched and r²SCAN relaxed. They are from PBE0 with 1/ε∞ of exact exchange, in one snapshot of PET-MAD's zero-point and 300 K vibrations. The channel's edges are HSE06's at r²SCAN's lattice, with the valence edge raised as spin–orbit coupling raises r²SCAN's. The code is our DFT code, but for the channel's lattice and spin–orbit shift and the glass's ε∞, which are VASP's.", "check_against_measurements": {"summary": "This method failed its check, against internal photoemission from one group on 12 channels and photoemission from seven groups on silicon. Between channels, a change in the insulator's conduction edge over the channel's valence edge was 0.68 eV off (root mean square), where 0.5 was allowed and predicting no change gives 0.70. A change of insulator was 0.69 eV off for electrons, against 0.64, and 0.87 for holes, against 0.92. Without silica, both were about twice as far off as predicting no change. Against internal photoemission, the conduction edges of insulators other than silica lay 0.5 eV too low on silicon, on average, and 0.5 eV too high on germanium. Barriers for holes were 0.7 eV too high on average, and Al₂O₃'s and HfO₂'s on silicon 0.9 to 2.3 eV too high. Nine of the alloy channels weren't compared, SiGe among them. The channel's gap, which the barrier for electrons subtracts, is unchecked, as are the density, the permittivity and the bonds.", "properties": {}}, "caveats": ["The potential feels no long-range field, and it sets where the ions near the interface end up, and so the interface's dipole. Melting eight pairs again in r²SCAN moved their mean barriers by up to 0.7 eV, and the standard errors leave that out.", "A stack has a gap if r²SCAN gives it over 0.3 eV at its one k-point. The others are averaged in, and the mean is unsound if they are the majority.", "By our own rule, a cell is partly crystallised if its cations' strongest Bragg peak is over half a perfect crystal's. Glassy ones have 0.15 to 0.4 of it, and some lie between.", "The hybrid's gaps of these glasses can miss those of real films by about 2 eV either way. Silica's is 9.9 eV against a measured 8.9 (Afanas'ev and Stesmans, 2000)."], "this_stack": {"electron_barrier_ev": 2.632, "hole_barrier_ev": 2.449, "r2scan_gap_at_one_k_point_ev": 1.502}, "mean_of_all_stacks": {"electron_barrier_ev": 2.983, "hole_barrier_ev": 2.099, "percent_with_a_gap": 100.0}, "partly_crystallised": false, "strongest_bragg_peak_of_the_cations": 0.2, "mean_atom_of_the_channel_faces": {"bonds_to_insulator_anions": 2.188, "bonds_to_insulator_cations": 0.125, "bonds_along_the_face": 0.0, "share_with_under_four_bonds": 0.0}, "largest_force_left_ev_angstrom": 0.105, "quench_ps": 13.8, "structure_from_learned_potential": {"lattice_angstrom": [[12.012, 0.0, 0.0], [0.0, 12.012, 0.0], [0.0, 0.0, 32.256]], "sites_fractional": [["In", 0.9721, 0.9498, 0.4767], ["In", 0.2954, 0.2947, 0.4728], ["In", 0.0052, 0.4876, 0.4651], ["In", 0.2218, 0.7324, 0.4582], ["In", 0.5307, 0.0413, 0.4678], ["In", 0.7619, 0.269, 0.4605], ["In", 0.5137, 0.5337, 0.4628], ["In", 0.7363, 0.7632, 0.4648], ["P", 0.1371, 0.3709, 0.4206], ["As", 0.3763, 0.1369, 0.4224], ["P", 0.1133, 0.8777, 0.421], ["As", 0.3747, 0.6337, 0.4125], ["P", 0.6253, 0.3896, 0.4195], ["As", 0.8881, 0.1182, 0.4253], ["P", 0.6231, 0.8928, 0.4187], ["As", 0.8723, 0.6258, 0.4233], ["In", 0.0092, 0.2474, 0.375], ["In", 0.2473, 0.0042, 0.3747], ["In", 0.9998, 0.7468, 0.373], ["In", 0.2445, 0.4984, 0.3713], ["In", 0.5061, 0.2542, 0.3729], ["In", 0.754, 0.008, 0.3734], ["In", 0.5108, 0.7612, 0.3714], ["In", 0.7506, 0.506, 0.3722], ["P", 0.125, 0.125, 0.3258], ["As", 0.375, 0.375, 0.3258], ["P", 0.125, 0.625, 0.3258], ["As", 0.375, 0.875, 0.3258], ["P", 0.625, 0.125, 0.3258], ["As", 0.875, 0.375, 0.3258], ["P", 0.625, 0.625, 0.3258], ["As", 0.875, 0.875, 0.3258], ["In", 0.004, 0.0, 0.2793], ["In", 0.246, 0.25, 0.2793], ["In", 0.004, 0.5, 0.2793], ["In", 0.246, 0.75, 0.2793], ["In", 0.504, 0.0, 0.2793], ["In", 0.746, 0.25, 0.2793], ["In", 0.504, 0.5, 0.2793], ["In", 0.746, 0.75, 0.2793], ["P", 0.125, 0.375, 0.2327], ["As", 0.375, 0.125, 0.2327], ["P", 0.125, 0.875, 0.2327], ["As", 0.375, 0.625, 0.2327], ["P", 0.625, 0.375, 0.2327], ["As", 0.875, 0.125, 0.2327], ["P", 0.625, 0.875, 0.2327], ["As", 0.875, 0.625, 0.2327], ["In", 0.004, 0.25, 0.1862], ["In", 0.246, 0.0, 0.1862], ["In", 0.004, 0.75, 0.1862], ["In", 0.246, 0.5, 0.1862], ["In", 0.504, 0.25, 0.1862], ["In", 0.746, 0.0, 0.1862], ["In", 0.504, 0.75, 0.1862], ["In", 0.746, 0.5, 0.1862], ["P", 0.125, 0.125, 0.1396], ["As", 0.375, 0.375, 0.1396], ["P", 0.125, 0.625, 0.1396], ["As", 0.375, 0.875, 0.1396], ["P", 0.625, 0.125, 0.1396], ["As", 0.875, 0.375, 0.1396], ["P", 0.625, 0.625, 0.1396], ["As", 0.875, 0.875, 0.1396], ["In", 0.0096, 0.9965, 0.0885], ["In", 0.2514, 0.2445, 0.0953], ["In", 0.0129, 0.4952, 0.0942], ["In", 0.2514, 0.7449, 0.0896], ["In", 0.5149, 0.9908, 0.0934], ["In", 0.7507, 0.2459, 0.0934], ["In", 0.5025, 0.5028, 0.0931], ["In", 0.7508, 0.7476, 0.0956], ["P", 0.1477, 0.3791, 0.0482], ["As", 0.3871, 0.1233, 0.0499], ["P", 0.137, 0.8676, 0.0397], ["As", 0.3931, 0.6275, 0.0392], ["P", 0.6321, 0.38, 0.0499], ["As", 0.883, 0.136, 0.0427], ["P", 0.6521, 0.8825, 0.0467], ["As", 0.8916, 0.6334, 0.0518], ["In", 0.0387, 0.2536, 0.0018], ["In", 0.2574, 0.0166, 0.9996], ["In", 0.984, 0.7666, 0.9941], ["In", 0.2855, 0.4741, 0.9961], ["In", 0.5187, 0.2488, 0.0056], ["In", 0.7743, 0.9979, 0.9919], ["In", 0.5555, 0.7429, 0.0005], ["In", 0.7642, 0.5037, 0.0096], ["O", 0.4722, 0.9816, 0.6539], ["O", 0.6439, 0.8085, 0.8099], ["O", 0.3102, 0.2023, 0.7639], ["Sc", 0.317, 0.3189, 0.5678], ["O", 0.743, 0.1838, 0.655], ["Sc", 0.8305, 0.3837, 0.5529], ["O", 0.8406, 0.3942, 0.9681], ["Zr", 0.7064, 0.977, 0.7919], ["O", 0.5149, 0.3862, 0.855], ["Sc", 0.134, 0.2831, 0.8865], ["Sc", 0.4659, 0.0066, 0.5778], ["O", 0.9174, 0.315, 0.6473], ["O", 0.0079, 0.268, 0.7673], ["Sc", 0.7997, 0.7245, 0.8177], ["O", 0.5417, 0.8538, 0.5806], ["Sc", 0.1718, 0.5665, 0.7079], ["O", 0.3993, 0.3976, 0.7789], ["O", 0.9801, 0.9515, 0.887], ["O", 0.8122, 0.5209, 0.685], ["O", 0.1678, 0.3184, 0.6071], ["O", 0.189, 0.6289, 0.6455], ["O", 0.8666, 0.5238, 0.8916], ["O", 0.4709, 0.9512, 0.5177], ["O", 0.3593, 0.9559, 0.7211], ["O", 0.3864, 0.7649, 0.6425], ["O", 0.1644, 0.2964, 0.8225], ["O", 0.1817, 0.4651, 0.7615], ["O", 0.3753, 0.4565, 0.4952], ["O", 0.3485, 0.1871, 0.6072], ["Sc", 0.5893, 0.5001, 0.5844], ["Sc", 0.014, 0.0516, 0.9367], ["O", 0.6876, 0.6543, 0.6008], ["O", 0.985, 0.6144, 0.6118], ["Zr", 0.5338, 0.9145, 0.7125], ["O", 0.9545, 0.6509, 0.799], ["Sc", 0.0087, 0.3238, 0.7056], ["Sc", 0.9744, 0.9644, 0.7803], ["O", 0.5932, 0.3495, 0.666], ["O", 0.034, 0.0813, 0.8147], ["O", 0.6531, 0.5595, 0.8936], ["O", 0.5074, 0.7696, 0.7371], ["O", 0.9937, 0.4237, 0.5677], ["Sc", 0.0491, 0.4102, 0.8009], ["Zr", 0.3683, 0.8353, 0.9168], ["O", 0.7721, 0.7125, 0.7519], ["Sc", 0.1042, 0.4846, 0.614], ["O", 0.4985, 0.8552, 0.9572], ["O", 0.7051, 0.0554, 0.8483], ["O", 0.0313, 0.3023, 0.9392], ["O", 0.2543, 0.9261, 0.8873], ["O", 0.6855, 0.3139, 0.8082], ["O", 0.5869, 0.5085, 0.7366], ["O", 0.1625, 0.2511, 0.7088], ["Zr", 0.8893, 0.1597, 0.6234], ["O", 0.4644, 0.6374, 0.5711], ["Zr", 0.7807, 0.6473, 0.9216], ["Sc", 0.4322, 0.3456, 0.911], ["O", 0.8974, 0.371, 0.8292], ["Sc", 0.8096, 0.1093, 0.7077], ["Sc", 0.4989, 0.5766, 0.8694], ["O", 0.9541, 0.4616, 0.7482], ["O", 0.1058, 0.8603, 0.803], ["O", 0.3742, 0.3103, 0.677], ["O", 0.2996, 0.9508, 0.5912], ["Sc", 0.8427, 0.2635, 0.7846], ["O", 0.7554, 0.4471, 0.6098], ["O", 0.104, 0.7007, 0.8773], ["O", 0.4481, 0.7383, 0.8726], ["O", 0.6993, 0.9756, 0.7231], ["Sc", 0.3859, 0.0605, 0.7844], ["O", 0.0778, 0.9716, 0.5274], ["Sc", 0.3459, 0.61, 0.6213], ["Sc", 0.1401, 0.166, 0.7775], ["O", 0.8597, 0.1099, 0.9271], ["Zr", 0.7582, 0.3563, 0.6694], ["Zr", 0.3149, 0.9211, 0.6556], ["O", 0.0392, 0.6699, 0.7106], ["O", 0.2596, 0.5062, 0.5803], ["O", 0.3643, 0.023, 0.9476], ["Sc", 0.5623, 0.2578, 0.538], ["Zr", 0.7584, 0.4395, 0.8556], ["O", 0.7937, 0.7765, 0.8825], ["Zr", 0.1098, 0.694, 0.8181], ["O", 0.6379, 0.8202, 0.6703], ["O", 0.973, 0.1429, 0.6888], ["O", 0.8457, 0.8939, 0.8153], ["Sc", 0.6089, 0.6628, 0.7638], ["O", 0.111, 0.0997, 0.9856], ["Zr", 0.2297, 0.8649, 0.7525], ["Sc", 0.5626, 0.4322, 0.7924], ["O", 0.2427, 0.5855, 0.8331], ["O", 0.562, 0.1443, 0.5846], ["O", 0.4068, 0.3554, 0.9731], ["Zr", 0.8146, 0.9536, 0.8866], ["Sc", 0.2328, 0.2193, 0.6514], ["O", 0.1571, 0.514, 0.9547], ["Sc", 0.0536, 0.7319, 0.6515], ["Sc", 0.7986, 0.8672, 0.6853], ["Sc", 0.4954, 0.2408, 0.6313], ["O", 0.1349, 0.1152, 0.898], ["O", 0.8786, 0.3793, 0.4921], ["O", 0.5032, 0.1791, 0.9065], ["O", 0.3445, 0.8908, 0.7981], ["Sc", 0.7761, 0.2472, 0.9448], ["O", 0.8266, 0.0929, 0.7722], ["O", 0.4668, 0.1702, 0.8223], ["O", 0.5402, 0.9858, 0.7762], ["O", 0.3385, 0.523, 0.7111], ["O", 0.3751, 0.5078, 0.9031], ["O", 0.7001, 0.953, 0.9333], ["O", 0.7089, 0.5566, 0.8118], ["Sc", 0.2786, 0.5676, 0.5229], ["O", 0.8644, 0.9969, 0.6527], ["O", 0.2808, 0.709, 0.9359], ["O", 0.8451, 0.8564, 0.4979], ["O", 0.9304, 0.6392, 0.9537], ["O", 0.4748, 0.9624, 0.8777], ["O", 0.5887, 0.6802, 0.4916], ["O", 0.8074, 0.2815, 0.7238], ["O", 0.0589, 0.8874, 0.6244], ["Sc", 0.3275, 0.5619, 0.7801], ["O", 0.4856, 0.5927, 0.8055], ["Sc", 0.4842, 0.8521, 0.8289], ["O", 0.7144, 0.3039, 0.8932], ["Sc", 0.2884, 0.3465, 0.7298], ["O", 0.4812, 0.3656, 0.589], ["Sc", 0.9935, 0.4711, 0.9324], ["O", 0.5035, 0.568, 0.6433], ["O", 0.8716, 0.2287, 0.5666], ["Sc", 0.1278, 0.9887, 0.8546], ["O", 0.2247, 0.6967, 0.7618], ["O", 0.8729, 0.7315, 0.6653], ["Zr", 0.5552, 0.7437, 0.6246], ["O", 0.9194, 0.9134, 0.969], ["O", 0.2615, 0.0873, 0.8276], ["O", 0.4062, 0.2402, 0.5213], ["O", 0.1871, 0.2905, 0.5245], ["O", 0.1401, 0.5911, 0.489], ["O", 0.1234, 0.01, 0.7429], ["O", 0.0498, 0.1255, 0.5986], ["Zr", 0.8991, 0.6088, 0.7327], ["Sc", 0.3371, 0.0857, 0.8869], ["O", 0.3036, 0.2687, 0.8864], ["O", 0.635, 0.172, 0.4908], ["O", 0.0942, 0.4533, 0.8805], ["O", 0.9332, 0.913, 0.722], ["Sc", 0.5443, 0.022, 0.934], ["Sc", 0.6023, 0.2131, 0.8549], ["Zr", 0.0485, 0.9903, 0.6829], ["Sc", 0.4804, 0.7725, 0.5277], ["Zr", 0.133, 0.9863, 0.5827], ["Sc", 0.0578, 0.2739, 0.5613], ["O", 0.6871, 0.6431, 0.9758], ["O", 0.3244, 0.7268, 0.5116], ["O", 0.0977, 0.4465, 0.6754], ["O", 0.6452, 0.1531, 0.9736], ["Sc", 0.3407, 0.2819, 0.8208], ["O", 0.6581, 0.4034, 0.5383], ["Zr", 0.2165, 0.5851, 0.8998], ["O", 0.1968, 0.0512, 0.6557], ["Sc", 0.487, 0.4639, 0.6904], ["Zr", 0.8271, 0.5998, 0.6291], ["O", 0.1789, 0.847, 0.69]]}, "structure_after_r2scan": {"lattice_angstrom": [[12.012, 0.0, 0.0], [0.0, 12.012, 0.0], [0.0, 0.0, 32.256]], "sites_fractional": [["In", 0.9614, 0.9415, 0.4746], ["In", 0.278, 0.2899, 0.4719], ["In", 0.9968, 0.4809, 0.4679], ["In", 0.2107, 0.7211, 0.4573], ["In", 0.5195, 0.0336, 0.4666], ["In", 0.7483, 0.2599, 0.4603], ["In", 0.5094, 0.5196, 0.4658], ["In", 0.726, 0.7551, 0.4648], ["P", 0.1275, 0.3705, 0.4202], ["As", 0.3672, 0.1337, 0.4219], ["P", 0.1078, 0.8724, 0.4204], ["As", 0.3724, 0.6265, 0.4145], ["P", 0.6187, 0.3837, 0.4184], ["As", 0.8822, 0.1148, 0.4258], ["P", 0.6172, 0.888, 0.4183], ["As", 0.8674, 0.6208, 0.4244], ["In", 0.0039, 0.2439, 0.375], ["In", 0.2437, 0.9995, 0.3747], ["In", 0.995, 0.742, 0.3731], ["In", 0.2422, 0.4962, 0.3719], ["In", 0.4999, 0.2483, 0.373], ["In", 0.75, 0.0043, 0.3738], ["In", 0.5044, 0.7546, 0.372], ["In", 0.7468, 0.5019, 0.3726], ["P", 0.125, 0.125, 0.3258], ["As", 0.375, 0.375, 0.3258], ["P", 0.125, 0.625, 0.3258], ["As", 0.375, 0.875, 0.3258], ["P", 0.625, 0.125, 0.3258], ["As", 0.875, 0.375, 0.3258], ["P", 0.625, 0.625, 0.3258], ["As", 0.875, 0.875, 0.3258], ["In", 0.004, 0.0, 0.2793], ["In", 0.246, 0.25, 0.2793], ["In", 0.004, 0.5, 0.2793], ["In", 0.246, 0.75, 0.2793], ["In", 0.504, 0.0, 0.2793], ["In", 0.746, 0.25, 0.2793], ["In", 0.504, 0.5, 0.2793], ["In", 0.746, 0.75, 0.2793], ["P", 0.125, 0.375, 0.2327], ["As", 0.375, 0.125, 0.2327], ["P", 0.125, 0.875, 0.2327], ["As", 0.375, 0.625, 0.2327], ["P", 0.625, 0.375, 0.2327], ["As", 0.875, 0.125, 0.2327], ["P", 0.625, 0.875, 0.2327], ["As", 0.875, 0.625, 0.2327], ["In", 0.004, 0.25, 0.1862], ["In", 0.246, 0.0, 0.1862], ["In", 0.004, 0.75, 0.1862], ["In", 0.246, 0.5, 0.1862], ["In", 0.504, 0.25, 0.1862], ["In", 0.746, 0.0, 0.1862], ["In", 0.504, 0.75, 0.1862], ["In", 0.746, 0.5, 0.1862], ["P", 0.125, 0.125, 0.1396], ["As", 0.375, 0.375, 0.1396], ["P", 0.125, 0.625, 0.1396], ["As", 0.375, 0.875, 0.1396], ["P", 0.625, 0.125, 0.1396], ["As", 0.875, 0.375, 0.1396], ["P", 0.625, 0.625, 0.1396], ["As", 0.875, 0.875, 0.1396], ["In", 0.0062, 0.9962, 0.0889], ["In", 0.251, 0.2447, 0.094], ["In", 0.0123, 0.4949, 0.0937], ["In", 0.2478, 0.7457, 0.0894], ["In", 0.5099, 0.9948, 0.0928], ["In", 0.7493, 0.2459, 0.093], ["In", 0.4972, 0.506, 0.0932], ["In", 0.7466, 0.7512, 0.0946], ["P", 0.1387, 0.3727, 0.0463], ["As", 0.3813, 0.1211, 0.0466], ["P", 0.1229, 0.8609, 0.0396], ["As", 0.3808, 0.6218, 0.0384], ["P", 0.6224, 0.377, 0.0514], ["As", 0.8739, 0.1273, 0.0425], ["P", 0.6405, 0.8814, 0.0451], ["As", 0.8833, 0.6286, 0.0517], ["In", 0.0251, 0.2444, 0.0009], ["In", 0.2403, 0.0095, 0.0014], ["In", 0.964, 0.7576, 0.9928], ["In", 0.2714, 0.4693, 0.9933], ["In", 0.5155, 0.2489, 0.0036], ["In", 0.7539, 0.0003, 0.9893], ["In", 0.5399, 0.7395, 0.0006], ["In", 0.7495, 0.5023, 0.0107], ["O", 0.443, 0.9726, 0.6533], ["O", 0.6122, 0.7925, 0.8098], ["O", 0.2779, 0.1832, 0.7627], ["Sc", 0.2897, 0.3082, 0.5668], ["O", 0.7156, 0.171, 0.6536], ["Sc", 0.8056, 0.3763, 0.5515], ["O", 0.8208, 0.3974, 0.967], ["Zr", 0.6769, 0.9609, 0.7907], ["O", 0.5028, 0.3791, 0.8575], ["Sc", 0.1035, 0.2691, 0.8861], ["Sc", 0.4395, 0.9953, 0.5763], ["O", 0.8884, 0.3031, 0.6454], ["O", 0.9759, 0.2536, 0.7658], ["Sc", 0.7684, 0.7101, 0.8176], ["O", 0.5125, 0.8404, 0.5804], ["Sc", 0.1403, 0.5498, 0.7074], ["O", 0.3658, 0.3792, 0.7808], ["O", 0.9556, 0.9376, 0.8854], ["O", 0.7811, 0.507, 0.6843], ["O", 0.1396, 0.3066, 0.6051], ["O", 0.1596, 0.6145, 0.6449], ["O", 0.8385, 0.5113, 0.8903], ["O", 0.4579, 0.943, 0.5161], ["O", 0.3298, 0.9385, 0.7199], ["O", 0.3567, 0.7525, 0.6411], ["O", 0.1301, 0.2776, 0.8222], ["O", 0.1513, 0.4449, 0.7596], ["O", 0.3644, 0.4479, 0.4955], ["O", 0.3192, 0.1755, 0.6058], ["Sc", 0.5603, 0.4886, 0.5829], ["Sc", 0.9929, 0.0356, 0.9366], ["O", 0.6564, 0.6409, 0.5999], ["O", 0.9542, 0.5999, 0.612], ["Zr", 0.5045, 0.8993, 0.7117], ["O", 0.9228, 0.6374, 0.798], ["Sc", 0.9776, 0.3109, 0.7041], ["Sc", 0.9433, 0.9485, 0.7784], ["O", 0.5638, 0.3343, 0.6649], ["O", 0.006, 0.0647, 0.8127], ["O", 0.6276, 0.552, 0.8947], ["O", 0.4804, 0.7534, 0.7354], ["O", 0.9691, 0.4136, 0.5653], ["Sc", 0.0178, 0.3943, 0.8], ["Zr", 0.3354, 0.8159, 0.9169], ["O", 0.7395, 0.6923, 0.7527], ["Sc", 0.0766, 0.4719, 0.6124], ["O", 0.4741, 0.8358, 0.9538], ["O", 0.6759, 0.0397, 0.8473], ["O", 0.9882, 0.2812, 0.9374], ["O", 0.2223, 0.9077, 0.887], ["O", 0.6556, 0.2964, 0.8075], ["O", 0.5537, 0.4896, 0.7368], ["O", 0.1322, 0.237, 0.7075], ["Zr", 0.8611, 0.1474, 0.621], ["O", 0.4327, 0.6198, 0.5685], ["Zr", 0.7584, 0.637, 0.9215], ["Sc", 0.4082, 0.3315, 0.9099], ["O", 0.865, 0.3606, 0.827], ["Sc", 0.7821, 0.0957, 0.7064], ["Sc", 0.4745, 0.5629, 0.8689], ["O", 0.928, 0.4496, 0.7462], ["O", 0.0748, 0.845, 0.8012], ["O", 0.3452, 0.2954, 0.6762], ["O", 0.2744, 0.939, 0.5902], ["Sc", 0.8103, 0.2495, 0.7838], ["O", 0.7256, 0.4345, 0.6083], ["O", 0.0766, 0.6849, 0.876], ["O", 0.4117, 0.7219, 0.8712], ["O", 0.6705, 0.9615, 0.7215], ["Sc", 0.3593, 0.0462, 0.7847], ["O", 0.0628, 0.9624, 0.5259], ["Sc", 0.3163, 0.5962, 0.6219], ["Sc", 0.1067, 0.1512, 0.7746], ["O", 0.8381, 0.0904, 0.9254], ["Zr", 0.7291, 0.3421, 0.6678], ["Zr", 0.2873, 0.9089, 0.6546], ["O", 0.0103, 0.6569, 0.7098], ["O", 0.2354, 0.4927, 0.5798], ["O", 0.3366, 0.0, 0.9471], ["Sc", 0.5371, 0.2483, 0.5373], ["Zr", 0.7256, 0.4257, 0.8561], ["O", 0.7677, 0.7658, 0.8818], ["Zr", 0.0784, 0.6786, 0.8171], ["O", 0.6078, 0.8088, 0.6682], ["O", 0.9432, 0.1294, 0.6864], ["O", 0.8159, 0.8776, 0.813], ["Sc", 0.5771, 0.6439, 0.7643], ["O", 0.0978, 0.0932, 0.9827], ["Zr", 0.1999, 0.8491, 0.7511], ["Sc", 0.5312, 0.4127, 0.7928], ["O", 0.206, 0.5643, 0.831], ["O", 0.5346, 0.1328, 0.5836], ["O", 0.3969, 0.3519, 0.9715], ["Zr", 0.7894, 0.9422, 0.8861], ["Sc", 0.2027, 0.2071, 0.6498], ["O", 0.1358, 0.4871, 0.9524], ["Sc", 0.0245, 0.7183, 0.6508], ["Sc", 0.7682, 0.8587, 0.681], ["Sc", 0.4665, 0.2261, 0.6305], ["O", 0.1125, 0.0996, 0.8965], ["O", 0.8605, 0.3741, 0.4913], ["O", 0.4768, 0.1627, 0.9069], ["O", 0.3125, 0.8774, 0.7971], ["Sc", 0.7758, 0.2426, 0.9428], ["O", 0.7963, 0.0785, 0.771], ["O", 0.4435, 0.1624, 0.82], ["O", 0.511, 0.9694, 0.7748], ["O", 0.3081, 0.5052, 0.7103], ["O", 0.3471, 0.492, 0.9004], ["O", 0.6739, 0.9443, 0.9328], ["O", 0.671, 0.5404, 0.8122], ["Sc", 0.2764, 0.5637, 0.525], ["O", 0.8356, 0.9851, 0.6487], ["O", 0.2496, 0.6887, 0.9362], ["O", 0.8347, 0.8503, 0.4969], ["O", 0.9115, 0.6284, 0.952], ["O", 0.4424, 0.9468, 0.8758], ["O", 0.5786, 0.6729, 0.4919], ["O", 0.7796, 0.2689, 0.7225], ["O", 0.0311, 0.8741, 0.6229], ["Sc", 0.2959, 0.5437, 0.7798], ["O", 0.4525, 0.576, 0.8051], ["Sc", 0.452, 0.8355, 0.8282], ["O", 0.6961, 0.2862, 0.8923], ["Sc", 0.2597, 0.3295, 0.7294], ["O", 0.4558, 0.3521, 0.5878], ["Sc", 0.9634, 0.4603, 0.9319], ["O", 0.4739, 0.555, 0.6426], ["O", 0.843, 0.2204, 0.5644], ["Sc", 0.0994, 0.9716, 0.8527], ["O", 0.1955, 0.6807, 0.7607], ["O", 0.8424, 0.7181, 0.6656], ["Zr", 0.5251, 0.7294, 0.6242], ["O", 0.9001, 0.9047, 0.9685], ["O", 0.2385, 0.0753, 0.8283], ["O", 0.382, 0.2279, 0.5207], ["O", 0.163, 0.2813, 0.5226], ["O", 0.1333, 0.5832, 0.4902], ["O", 0.093, 0.9951, 0.7409], ["O", 0.021, 0.1144, 0.596], ["Zr", 0.8687, 0.5962, 0.7317], ["Sc", 0.2983, 0.0709, 0.8893], ["O", 0.2747, 0.2553, 0.8861], ["O", 0.6182, 0.1671, 0.4903], ["O", 0.0632, 0.4367, 0.8795], ["O", 0.9001, 0.9043, 0.7191], ["Sc", 0.5136, 0.9985, 0.9297], ["Sc", 0.5785, 0.1951, 0.8553], ["Zr", 0.0205, 0.977, 0.681], ["Sc", 0.4651, 0.767, 0.5257], ["Zr", 0.1083, 0.9751, 0.5822], ["Sc", 0.0317, 0.2623, 0.5586], ["O", 0.6718, 0.6386, 0.9767], ["O", 0.3106, 0.725, 0.5105], ["O", 0.0673, 0.4319, 0.6735], ["O", 0.6495, 0.1619, 0.9746], ["Sc", 0.3044, 0.259, 0.8206], ["O", 0.6295, 0.3998, 0.535], ["Zr", 0.1876, 0.5658, 0.8979], ["O", 0.1676, 0.0388, 0.6531], ["Sc", 0.4576, 0.448, 0.6894], ["Zr", 0.7962, 0.5872, 0.629], ["O", 0.1496, 0.834, 0.6883]]}, "definitions": "The barrier for holes is the channel's valence edge less the insulator's, and that for electrons is the insulator's conduction edge less the channel's. By our own rule, the glass's valence edge passes over one filled level for every 20 anions, which in oxides usually puts it 0.2 to 0.7 eV under the highest, and with nitrogen can put it further. Its conduction edge passes over up to as many empty levels that are spread over fewer than ten atoms.", "run_times": ["r²SCAN and HSE06 on the channel's crystal in our DFT code (8 atoms): 118 s on 16 vCPUs (AMD EPYC).", "melt, quench and vibrations of the glass with PET-MAD, 6 runs (106 atoms): 1,448 to 1,593 s each on 4 vCPUs (AMD EPYC, Intel Xeon).", "r²SCAN relaxation of the glass in our DFT code, 6 runs (106 atoms): 140 to 406 s each on 16 vCPUs (AMD EPYC, Intel Xeon).", "levels of the glass in our DFT code, once with HSE06 and twice with dielectric-dependent PBE0, 6 runs (106 atoms): 230 to 471 s each on 16 vCPUs (AMD EPYC, Intel Xeon).", "melt and quench of the insulator on the channel with PET-MAD, 10 runs (251 atoms): 441 to 1,296 s each on 16 vCPUs (AMD EPYC, Intel Xeon).", "r²SCAN relaxation of the stack in our DFT code, 10 runs (251 atoms): 242 to 664 s each on 16 vCPUs (AMD EPYC, Intel Xeon)."]}